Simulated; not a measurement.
{"formula": "Ba3MgSi2O8", "space_group": "P-3", "property": "lattice thermal conductivity", "of": {"temperature_K": 300}, "method": {"name": "the phonons' Boltzmann equation with three-phonon, four-phonon and isotope scattering, and wave-like tunnelling between branches, on forces from r²SCAN", "program": "The DFT code, and phono3py 4.13, with our own scripts for the force constants, the four-phonon rates and the isotopes' scattering", "known_error": "In our test of r²SCAN near 300 K on 7 crystals with such strongly damped phonons, it was typically a factor of 1.4 from the measured value, and mostly too low. Our first tests had four-phonon rates from the quartic constants alone. With this record's method, on r²SCAN's or r²SCAN+rVV10's forces from the DFT code, 68 crystals' conductivities near 300 K lay a median of 12% above their measured values, and missed them by a factor of 1.3 on average. Most of those have no molecular ion."}, "notes": ["The crystal is taken as perfectly ordered, and any mixing of its elements on one kind of site, as in a solid solution, would usually lower the conductivity, and greatly if their masses differ widely.", "The conductivity is a mean over directions, for the perfect lattice as it is at 0 K, whether or not that survives to this temperature.", "The force constants were fitted to the forces in 48 randomly displaced supercells, with Born charges found by perturbation theory with r²SCAN.", "The strongest bonds set the cubic forces' share, which says little of a loosely held atom.", "The carriers' medians are weighted by the heat that each mode carries, and that of the free path needn't be the product of the other two. These medians follow whichever modes still carry the heat, so more scattering can raise them.", "Branches are counted from the lowest at each wavevector.", "The phonons' mesh has 125 wavevectors, and a listed mode's share of the heat is that of all its equivalent wavevectors together. The modes nearest Γ also stand for the longer waves that the mesh misses, so their shares, and those of the lowest frequencies, depend on the mesh. The four-phonon rates are sampled at random, so the lifetime and share of a mode that is scattered mostly that way can be far off.", "Tunnelling between branches is in the conductivity, and is left out of the shares of the heat and of the medians.", "The grains' walls are taken to scatter every phonon. The values by axis within one grain have the bulk crystal's tunnelling.", "An element's sites are numbered in the order in which the structure lists them.", "Wavevectors q are in the reciprocal axes of the conventional cell.", "The remaining notes are on the crystal's structure and ground state.", "The gap in r²SCAN is typically 20 to 30% too narrow, by our tests."], "caution": "Some of these results are doubtful; see the notes after them.", "structure": {"cell": {"a": 9.727, "c": 7.284}, "sites": [["Ba", "1a", 0, 0, 0], ["Ba", "2d", "1/3", "2/3", 0.0085], ["Ba", "6g", 0.0021, 0.3341, 0.6811], ["Mg", "1b", 0, 0, 0.5], ["Mg", "2d", "1/3", "2/3", 0.5178], ["Si", "6g", 0.0093, 0.3379, 0.2427], ["O", "6g", 0.0013, 0.8254, 0.6756], ["O", "6g", 0.0514, 0.3572, 0.0275], ["O", "6g", 0.1562, 0.6656, 0.701], ["O", "6g", 0.1558, 0.4903, 0.3513]], "relaxed_in": "r²SCAN", "starting_structure": "a calculated one from the Materials Project"}, "values": {"conductivity_W_per_m_K": 1.1, "conductivity_by_axis_W_per_m_K": {"a": 1.0, "b": 1.0, "c": 1.1}, "isotopically_pure_conductivity_W_per_m_K": 1.1, "conductivity_in_100_nm_grains_W_per_m_K": 1.0, "conductivity_by_axis_within_one_100_nm_grain_W_per_m_K": {"a": 1.0, "b": 1.0, "c": 1.1}, "frequency_below_which_heat_is_carried_in_100_nm_grains_cm-1": {"50%": 102, "90%": 411}, "percent_of_heat_by_the_lowest_three_branches_in_100_nm_grains": 17, "lattice_thermal_diffusivity_mm2_per_s": 0.48, "isochoric_heat_capacity_MJ_per_m3_K": 2.18, "heat_carriers": {"median_free_path_nm": 1.3, "median_speed_km_per_s": 1.7, "median_lifetime_ps": 0.94, "percent_of_heat_capacity_that_carries_half_the_heat": 4.8}, "frequency_below_which_heat_is_carried_cm-1": {"50%": 96, "90%": 407}, "percent_of_heat_by_frequency_cm-1": {"0 to 100": 52, "100 to 200": 17, "200 to 300": 15, "300 to 400": 6, "400 to 500": 3, "500 to 600": 3, "over 600": 4}, "percent_of_heat_by_branch": {"1": 7, "2": 8, "3": 4, "4": 3, "5": 5, "6": 2, "7 to 126": 70}, "modes_that_carry_the_most_heat": [{"branch": 2, "at": "q = (1/5, 0, 0)", "equivalent_wavevectors": 6, "frequency_cm-1": 26, "speed_km_per_s": 3.0, "lifetime_ps": 6.5, "percent_of_heat": 6.2}, {"branch": 1, "at": "q = (1/5, 0, 0)", "equivalent_wavevectors": 6, "frequency_cm-1": 22, "speed_km_per_s": 2.6, "lifetime_ps": 7.8, "percent_of_heat": 5.8}, {"branch": 8, "at": "q = (0, 1/5, 1/5)", "equivalent_wavevectors": 6, "frequency_cm-1": 66, "speed_km_per_s": 4.4, "lifetime_ps": 2.5, "percent_of_heat": 5.1}, {"branch": 5, "at": "q = (1/5, 0, 0)", "equivalent_wavevectors": 6, "frequency_cm-1": 45, "speed_km_per_s": 4.1, "lifetime_ps": 1.7, "percent_of_heat": 3.0}, {"branch": 8, "at": "q = (1/5, 0, 1/5)", "equivalent_wavevectors": 6, "frequency_cm-1": 67, "speed_km_per_s": 4.0, "lifetime_ps": 1.7, "percent_of_heat": 3.0}, {"branch": 2, "at": "q = (0, 0, 1/5)", "equivalent_wavevectors": 2, "frequency_cm-1": 25, "speed_km_per_s": 2.5, "lifetime_ps": 3.3, "percent_of_heat": 1.0}, {"branch": 1, "at": "q = (0, 0, 1/5)", "equivalent_wavevectors": 2, "frequency_cm-1": 25, "speed_km_per_s": 2.5, "lifetime_ps": 3.3, "percent_of_heat": 1.0}, {"branch": 3, "at": "q = (1/5, 0, 2/5)", "equivalent_wavevectors": 6, "frequency_cm-1": 56, "speed_km_per_s": 2.3, "lifetime_ps": 2.2, "percent_of_heat": 0.9}], "heat_capacity_weighted_anharmonic_linewidth_percent_of_frequency": 5.7, "cubic_forces_at_classical_thermal_displacements_percent_of_harmonic": 14, "four_phonon_percent_of_heat_carrying_phonons_scattering": 19, "tunnelling_percent_of_conductivity": 52}, "ground_state": {"method": "r²SCAN", "program": "dft", "energy_above_hull_meV_per_atom": 3, "magnetic_order": "none"}, "notes_on_the_results": {"notes": ["The isotopes' scattering is by Tamura's formula, with each atom's density of modes from our own sum over 7,936 wavevectors, in place of phono3py's widths.", "The four-phonon rates are our own sum of the golden rule. Beside the quartic constants, their amplitude has the cubic ones in second order, which cancel much of the quartic term where stiff bonds swing.", "Resonances, which the three-phonon rates already count, are subtracted from the four-phonon ones, and a rate that then falls below zero is set to zero.", "The mean conductivity may not be converged, since in the relaxation-time approximation it changes by 14% between a coarser mesh of phonons and this one.", "The conductivity would be 18% higher without four-phonon scattering, and unchanged in the relaxation-time approximation.", "Our own correction for the longest sound waves, which phono3py's mesh samples poorly, gives 5% of the conductivity.", "Tunnelling isn't calculated again for the mean values without four-phonon scattering, with one isotope of each element and in grains, but is held at 0.55 W/(m K).", "By the fitted force constants, the lowest optical mode at Γ is 30 cm⁻¹, with 87% of its kinetic energy on O (62% on O2 and 17% on O1); and the lowest mode of the waves that double the cell, at A, is 28 cm⁻¹, moving the atoms mostly perpendicular to c, with 76% of its kinetic energy on Ba (72% on Ba1) and 23% on O (16% on O2). Under 40 cm⁻¹ the fit can be off by tens of cm⁻¹, and can hide a weak instability.", "At 300 K its phonons are strongly damped. Heat then also shifts their frequencies, which is left out, and can change the value by a third or more.", "A separate calculation of its harmonic spectrum, by frozen waves, found no imaginary mode at its own wavevectors."]}, "run_times": {"this_property": ["Drawing of randomly displaced supercells: 3 s on 4 vCPUs (Intel Xeon).", "r²SCAN single point, 52 runs: from 11 s (126 atoms, 2 k-points) to 48 s (210 atoms, 2 k-points) on 16 vCPUs (AMD EPYC), summing to 20 min.", "r²SCAN DFPT permittivity and Born charges with their ground state (42 atoms, 18 k-points, further k-points of its own for the field's response): 31 s on 16 vCPUs (AMD EPYC).", "phono3py and our own script, phonon Boltzmann transport with three-phonon scattering and randomly sampled four-phonon processes, after a fit of force constants to given forces (42 atoms, 125 three-phonon q-points): 14 min on 16 vCPUs (Intel Xeon).", "Together these used 9.3 vCPU-hours."]}}